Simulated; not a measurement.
{"formula": "Sc4PSe2S", "space_group": "P2/m", "property": "relaxed structure and formation energy", "method": {"name": "r²SCAN", "program": "dft", "known_error": "On compounds other than oxides and halides in our tests, it missed measured formation enthalpies by 0.06 eV per atom and volumes by 1.6% on average. Its competing phases and elements may have used any of our builds. Put on one zero, their energies agreed within 0.13 meV per atom in nine of ten, but about one magnetic run in fifty ended in another state."}, "notes": ["A learned potential took the relaxation's first steps, and DFT finished it. No distortion of lower symmetry was looked for, except any that an order of spins or orbitals brings, so the crystal may be unstable against one.", "The hull is built from a list of measured and predicted phases of these elements, in the same method. Most of those were relaxed by a learned potential and then loosely by DFT, which in a few left the potential's cell as it was.", "In our tests the cohesive energies of 22 transition metals missed by 0.4 eV per atom on average, and a compound carries its elements' errors in proportion.", "The states at the Fermi level are averaged over about 0.1 eV.", "A label such as Sc1 counts that element's sites, in the structure's order.", "The formation energy is relative to hcp Sc (ferromagnetic in r²SCAN, unlike the real metal; the moments lower that metal by about 40 meV per Sc atom), black P (measured enthalpies usually start from red P or else from white P, which lies higher), trigonal Se and orthorhombic S₈.", "Our list of phases has no other structure of this formula, so none was compared."], "structure": {"cell": {"a": 6.537, "b": 3.772, "c": 6.634, "beta": 109.18}, "sites": [["Sc", "2m", 0.2538, 0, 0.7759], ["Sc", "2n", 0.237, 0.5, 0.2243], ["P", "1a", 0, 0, 0], ["Se", "1f", 0, 0.5, 0.5], ["Se", "1g", 0.5, 0, 0.5], ["S", "1e", 0.5, 0.5, 0]], "relaxed_in": "r²SCAN", "before_relaxation": {"source": "a calculated one from the Alexandria database", "space_group": "P2/m", "cell": {"a": 6.541, "b": 3.776, "c": 6.662, "beta": 109.07}, "sites": [["Sc", "2m", 0.2543, 0, 0.7772], ["Sc", "2n", 0.2366, 0.5, 0.2231], ["P", "1a", 0, 0, 0], ["Se", "1f", 0, 0.5, 0.5], ["Se", "1g", 0.5, 0, 0.5], ["S", "1e", 0.5, 0.5, 0]]}}, "values": {"formation_energy_eV_per_atom": -1.923, "energy_above_hull_meV_per_atom": 16, "cohesive_energy_eV_per_atom": 5.36, "band_gap_eV": 0.0, "states_at_fermi_level_per_eV_per_atom": 0.45, "unenhanced_sommerfeld_coefficient_mJ_per_K2_per_mol_of_atoms": 1.06, "density_g_per_cm3": 4.31, "volume_Å3_per_atom": 19.31, "magnetic_order": "none", "dimensions_of_bonding": 3, "is_polar": false, "nearest_neighbours_Å": {"Sc–P": 2.57, "Sc–S": 2.61, "Sc–Se": 2.76}, "neighbours": {"Sc1": "1 P at 2.57 Å, 2 S at 2.61 Å, 3 Se (2 at 2.77 and 1 at 2.81 Å) and 3 Sc (2 at 3.55 and 1 at 3.59 Å) [ScPS₂Se₃ octahedron, angles 85 to 94°]", "Sc2": "2 P at 2.58 Å, 1 S at 2.62 Å, 3 Se (1 at 2.76 and 2 at 2.79 Å) and 3 Sc (1 at 3.52 and 2 at 3.55 Å) [ScP₂SSe₃ octahedron, angles 85 to 94°]", "P": "6 Sc (2 at 2.57 and 4 at 2.58 Å)", "Se1": "6 Sc (2 at 2.76 and 4 at 2.77 Å)", "Se2": "6 Sc (4 at 2.79 and 2 at 2.81 Å)", "S": "6 Sc (4 at 2.61 and 2 at 2.62 Å)"}, "lowest_mixture_of_other_formulas": [{"formula": "Sc2PSe", "space_group": "P6_3/mmc", "share_of_atoms": 0.5, "formation_energy_eV_per_atom": -1.861, "structure_is_by_analogy": true}, {"formula": "Sc2SeS", "space_group": "P6_3/mmc", "share_of_atoms": 0.5, "formation_energy_eV_per_atom": -2.017, "structure_is_by_analogy": true}], "energy_above_that_mixture_meV_per_atom": 16}, "notes_on_the_results": {"notes": ["Through its 1 P, 3 Se and 2 S, Sc1 shares edges with 12 Sc, and corners with 6 Sc (Sc–P/S/Se–Sc 180°). Through its 2 P, 3 Se and 1 S, Sc2 shares edges with 12 Sc, and corners with 6 Sc (Sc–P/S/Se–Sc 180°).", "No lower state came from starting with parallel spins."]}, "run_times": {"relaxation_and_ground_state": ["The learned potential PET-MAD, first guess at the structure, which DFT may not use (8 atoms): 10 s on 4 vCPUs (Intel Xeon).", "r²SCAN single point, 4 runs (8 atoms): from 11 s (54 k-points, spin-polarised) to 18 s (224 k-points, spin-polarised, light settings) on 4 vCPUs (AMD EPYC), summing to 56 s.", "r²SCAN single point (8 atoms, 616 k-points): 7 s on 16 vCPUs (AMD EPYC).", "r²SCAN relaxation (8 atoms, 250 k-points, 5 steps): 11 s on 16 vCPUs (AMD EPYC).", "r²SCAN single point with band energies (8 atoms, 300 k-points, bands at 394 k-points): 9 s on 16 vCPUs (AMD EPYC).", "Together these used 12 vCPU-minutes."]}}